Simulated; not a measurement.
{"series": "A molecule breaks one of a surface atom's bonds (the etchant: F₂; the proton's relay: none; the surface: Si(110), with one F on each top Si atom; the site: 1; the atom's end groups at first: F; the kind of bond: one to the solid; the earlier steps' gas: F₂)", "what_changes": "the number of earlier steps on that atom, and where an atom has unlike bonds the one that breaks", "about": "These values are gathered from the members' own records, and the series may have further members that aren't given here. A pair of members is compared in the methods that have both. The methods disagree on it if two put it in opposite orders, each by more than any stated margin, and it's otherwise too close to tell if one is within that margin. Signs are counted likewise. A percentage is null where the mean size is within the margin. Agreement between methods doesn't show that they're right.", "quantities": [{"quantity": "the barrier from the lowest earlier minimum on the surface to the saddle, in eV", "methods_and_checks": [{"for": ["0, (*Si)(*SiF)₂SiF, bond to *Si (a back bond)", "1, (*Si)(*SiF)SiF₂, bond to *Si (a back bond)", "2, (*Si)SiF₃, bond to *Si (a back bond)"], "about": "Plane-wave PAW DFT on slabs in VASP 6.6.1, with no zero-point terms. A learned potential proposed the structures, r²SCAN+rVV10 converged them, and any other method is a single point on those. Where 17 saddles from the same search were set against experiments, mostly for small molecules on silicon and metals, r²SCAN+rVV10's energy from the gas was off by 0.38 eV on average (70% of their mean size), and too low in 16. Against seven measured activation energies of eliminations from silanes, halodisilanes and germanes in the gas, r²SCAN+rVV10 with zero-point terms was off by 0.18 eV on average (8%), and missed our mark on the changes between like reactions (0.28 eV off, or about 100% of their mean size). On those molecules ωB97M-V (7%) and CCSD(T) (5%) met our marks. The highest step of one atom's removal didn't predict the measured activation energies of eight whole etches of Si and SiO₂, and missed our mark. Three of those, all by halogens or their atoms, had a stage for which no path to a stable product was found, and the other five were off by 0.8 eV on average (about 80%). These checks, and any counts of repeated searches, are from calculations in our DFT code, another code. The quickest 26 of 28 steps that were searched afresh in both codes had the same sort of outcome, though in one a search found only a part of the path. Their r²SCAN+rVV10 barriers and other energies differed by a mean 0.018 eV (under 2%), and by at most 0.05 eV but for two reaction energies (0.13 and 0.28 eV), whose searches probably found different products. The other 2 weren't compared. RPBE has no dispersion term, so can put a state that dispersion binds, as it does a large adsorbed molecule, far too high. The methods' agreement is therefore also counted without it."}, {"for": ["0, (*Si)(*SiF)₂SiF, bond to *SiF (a chain bond)", "1, (*Si)(*SiF)SiF₂, bond to *SiF (a chain bond)"], "about": "Plane-wave PAW DFT on slabs in VASP 6.6.1, with no zero-point terms. A learned potential proposed the structures, r²SCAN+rVV10 converged them, and any other method is a single point on those. Where 17 saddles from the same search were set against experiments, mostly for small molecules on silicon and metals, r²SCAN+rVV10's energy from the gas was off by 0.38 eV on average (70% of their mean size), and too low in 16. Against seven measured activation energies of eliminations from silanes, halodisilanes and germanes in the gas, r²SCAN+rVV10 with zero-point terms was off by 0.18 eV on average (8%), and missed our mark on the changes between like reactions (0.28 eV off, or about 100% of their mean size). On those molecules ωB97M-V (7%) and CCSD(T) (5%) met our marks. The highest step of one atom's removal didn't predict the measured activation energies of eight whole etches of Si and SiO₂, and missed our mark. Three of those, all by halogens or their atoms, had a stage for which no path to a stable product was found, and the other five were off by 0.8 eV on average (about 80%). These checks, and any counts of repeated searches, are from calculations in our DFT code, another code. The quickest 26 of 28 steps that were searched afresh in both codes had the same sort of outcome, though in one a search found only a part of the path. Their r²SCAN+rVV10 barriers and other energies differed by a mean 0.018 eV (under 2%), and by at most 0.05 eV but for two reaction energies (0.13 and 0.28 eV), whose searches probably found different products. The other 2 weren't compared. RPBE has no dispersion term, so can put a state that dispersion binds, as it does a large adsorbed molecule, far too high. The methods' agreement is therefore also counted without it. A value “on a cluster” is a hybrid's on the slab, corrected to the named method on a cluster that is cut from it, and so isn't independent of that hybrid's."}], "members": [{"member": "0, (*Si)(*SiF)₂SiF, bond to *Si (a back bond)", "note": "No path was found. A search for the etchant's first reaction there has a record of its own. In the surface after the step F86 lies 2.1 Å under Si49, where it may not get directly from the gas."}, {"member": "0, (*Si)(*SiF)₂SiF, bond to *SiF (a chain bond)", "note": "Its own record lists a doubt. A search for the etchant's first reaction there has a record of its own. Its path was found by leading the etchant in along one line, and a free one may react elsewhere first. Its molecule's second half binds only later, and may well land elsewhere.", "r²SCAN+rVV10": 0.14, "CCSD(T) on a cluster": 0.4, "HSE06-D3(BJ)": 0.34, "rev-vdW-DF2": 0.08, "RPBE": 0.21, "ωB97M-V on a cluster": 0.42}, {"member": "1, (*Si)(*SiF)SiF₂, bond to *Si (a back bond)", "note": "No path was found. A search for the etchant's first reaction there has a record of its own. Earlier steps pressed their atoms into a tight place, and the value includes the relief of any strain there."}, {"member": "1, (*Si)(*SiF)SiF₂, bond to *SiF (a chain bond)", "note": "Its own record lists a doubt. A search for the etchant's first reaction there has a record of its own. Earlier steps pressed their atoms into a tight place, and the value includes the relief of any strain there. In its product one of the etchant's halogens bridges two atoms. Its path was found by leading the etchant in along one line, and a free one may react elsewhere first. Its molecule's second half binds only later, and may well land elsewhere.", "r²SCAN+rVV10": 0.05, "HSE06-D3(BJ)": 0.2, "rev-vdW-DF2": 0.01, "RPBE": 0.1, "ωB97M-V on a cluster": 0.23}, {"member": "2, (*Si)SiF₃, bond to *Si (a back bond)", "note": "No path was found. Earlier steps left its group in a pit, and the value includes the relief of any strain there."}], "agreement": {"margin": 0.03, "all methods but CCSD(T) on a cluster and RPBE and ωB97M-V on a cluster": {"on_each_member's_sign": {"agree": 1, "disagree": 0, "too_close_to_tell": 1}, "on_each_pair's_order": {"agree": 1, "disagree": 0}}, "all methods": {"on_each_member's_sign": {"agree": 1, "disagree": 0, "too_close_to_tell": 1}, "on_each_pair's_order": {"agree": 1, "disagree": 0}}, "HSE06-D3(BJ) against r²SCAN+rVV10": {"on_each_member's_sign": {"agree": 2, "disagree": 0}, "on_each_pair's_order": {"agree": 1, "disagree": 0}, "mean_difference": 0.175, "mean_absolute_difference_as_percent_of_the_mean_size": 184.2, "mean_absolute_difference_in_changes_between_members_as_percent_of_their_mean_size": 55.6}, "rev-vdW-DF2 against r²SCAN+rVV10": {"on_each_member's_sign": {"agree": 1, "disagree": 0, "too_close_to_tell": 1}, "on_each_pair's_order": {"agree": 1, "disagree": 0}, "mean_difference": -0.05, "mean_absolute_difference_as_percent_of_the_mean_size": 52.6, "mean_absolute_difference_in_changes_between_members_as_percent_of_their_mean_size": 22.2}, "RPBE against r²SCAN+rVV10": {"on_each_member's_sign": {"agree": 2, "disagree": 0}, "on_each_pair's_order": {"agree": 1, "disagree": 0}, "mean_difference": 0.06, "mean_absolute_difference_as_percent_of_the_mean_size": 63.2, "mean_absolute_difference_in_changes_between_members_as_percent_of_their_mean_size": 22.2}, "ωB97M-V on a cluster against r²SCAN+rVV10": {"on_each_member's_sign": {"agree": 2, "disagree": 0}, "on_each_pair's_order": {"agree": 1, "disagree": 0}, "mean_difference": 0.23, "mean_absolute_difference_as_percent_of_the_mean_size": 242.1, "mean_absolute_difference_in_changes_between_members_as_percent_of_their_mean_size": 111.1}}}, {"quantity": "the largest rise on the whole way from the reactants to the products, any desorption included, in eV", "methods_and_checks": [{"for": ["0, (*Si)(*SiF)₂SiF, bond to *Si (a back bond)", "1, (*Si)(*SiF)SiF₂, bond to *Si (a back bond)", "2, (*Si)SiF₃, bond to *Si (a back bond)"], "about": "Plane-wave PAW DFT on slabs in VASP 6.6.1, with no zero-point terms. A learned potential proposed the structures, r²SCAN+rVV10 converged them, and any other method is a single point on those. Where 17 saddles from the same search were set against experiments, mostly for small molecules on silicon and metals, r²SCAN+rVV10's energy from the gas was off by 0.38 eV on average (70% of their mean size), and too low in 16. Against seven measured activation energies of eliminations from silanes, halodisilanes and germanes in the gas, r²SCAN+rVV10 with zero-point terms was off by 0.18 eV on average (8%), and missed our mark on the changes between like reactions (0.28 eV off, or about 100% of their mean size). On those molecules ωB97M-V (7%) and CCSD(T) (5%) met our marks. The highest step of one atom's removal didn't predict the measured activation energies of eight whole etches of Si and SiO₂, and missed our mark. Three of those, all by halogens or their atoms, had a stage for which no path to a stable product was found, and the other five were off by 0.8 eV on average (about 80%). These checks, and any counts of repeated searches, are from calculations in our DFT code, another code. The quickest 26 of 28 steps that were searched afresh in both codes had the same sort of outcome, though in one a search found only a part of the path. Their r²SCAN+rVV10 barriers and other energies differed by a mean 0.018 eV (under 2%), and by at most 0.05 eV but for two reaction energies (0.13 and 0.28 eV), whose searches probably found different products. The other 2 weren't compared. RPBE has no dispersion term, so can put a state that dispersion binds, as it does a large adsorbed molecule, far too high. The methods' agreement is therefore also counted without it."}, {"for": ["0, (*Si)(*SiF)₂SiF, bond to *SiF (a chain bond)", "1, (*Si)(*SiF)SiF₂, bond to *SiF (a chain bond)"], "about": "Plane-wave PAW DFT on slabs in VASP 6.6.1, with no zero-point terms. A learned potential proposed the structures, r²SCAN+rVV10 converged them, and any other method is a single point on those. Where 17 saddles from the same search were set against experiments, mostly for small molecules on silicon and metals, r²SCAN+rVV10's energy from the gas was off by 0.38 eV on average (70% of their mean size), and too low in 16. Against seven measured activation energies of eliminations from silanes, halodisilanes and germanes in the gas, r²SCAN+rVV10 with zero-point terms was off by 0.18 eV on average (8%), and missed our mark on the changes between like reactions (0.28 eV off, or about 100% of their mean size). On those molecules ωB97M-V (7%) and CCSD(T) (5%) met our marks. The highest step of one atom's removal didn't predict the measured activation energies of eight whole etches of Si and SiO₂, and missed our mark. Three of those, all by halogens or their atoms, had a stage for which no path to a stable product was found, and the other five were off by 0.8 eV on average (about 80%). These checks, and any counts of repeated searches, are from calculations in our DFT code, another code. The quickest 26 of 28 steps that were searched afresh in both codes had the same sort of outcome, though in one a search found only a part of the path. Their r²SCAN+rVV10 barriers and other energies differed by a mean 0.018 eV (under 2%), and by at most 0.05 eV but for two reaction energies (0.13 and 0.28 eV), whose searches probably found different products. The other 2 weren't compared. RPBE has no dispersion term, so can put a state that dispersion binds, as it does a large adsorbed molecule, far too high. The methods' agreement is therefore also counted without it. A value “on a cluster” is a hybrid's on the slab, corrected to the named method on a cluster that is cut from it, and so isn't independent of that hybrid's."}], "members": [{"member": "0, (*Si)(*SiF)₂SiF, bond to *Si (a back bond)", "note": "No path was found. A search for the etchant's first reaction there has a record of its own. In the surface after the step F86 lies 2.1 Å under Si49, where it may not get directly from the gas."}, {"member": "0, (*Si)(*SiF)₂SiF, bond to *SiF (a chain bond)", "note": "Its own record lists a doubt. A search for the etchant's first reaction there has a record of its own. Its path was found by leading the etchant in along one line, and a free one may react elsewhere first. Its molecule's second half binds only later, and may well land elsewhere.", "r²SCAN+rVV10": 0.14, "CCSD(T) on a cluster": 0.4, "HSE06-D3(BJ)": 0.34, "rev-vdW-DF2": 0.08, "RPBE": 0.31, "ωB97M-V on a cluster": 0.42}, {"member": "1, (*Si)(*SiF)SiF₂, bond to *Si (a back bond)", "note": "No path was found. A search for the etchant's first reaction there has a record of its own. Earlier steps pressed their atoms into a tight place, and the value includes the relief of any strain there."}, {"member": "1, (*Si)(*SiF)SiF₂, bond to *SiF (a chain bond)", "note": "Its own record lists a doubt. A search for the etchant's first reaction there has a record of its own. Earlier steps pressed their atoms into a tight place, and the value includes the relief of any strain there. In its product one of the etchant's halogens bridges two atoms. Its path was found by leading the etchant in along one line, and a free one may react elsewhere first. Its molecule's second half binds only later, and may well land elsewhere.", "r²SCAN+rVV10": 0.05, "HSE06-D3(BJ)": 0.2, "rev-vdW-DF2": 0.01, "RPBE": 0.18, "ωB97M-V on a cluster": 0.23}, {"member": "2, (*Si)SiF₃, bond to *Si (a back bond)", "note": "No path was found. Earlier steps left its group in a pit, and the value includes the relief of any strain there."}], "agreement": {"margin": 0.03, "all methods but CCSD(T) on a cluster and RPBE and ωB97M-V on a cluster": {"on_each_member's_sign": {"agree": 1, "disagree": 0, "too_close_to_tell": 1}, "on_each_pair's_order": {"agree": 1, "disagree": 0}}, "all methods": {"on_each_member's_sign": {"agree": 1, "disagree": 0, "too_close_to_tell": 1}, "on_each_pair's_order": {"agree": 1, "disagree": 0}}, "HSE06-D3(BJ) against r²SCAN+rVV10": {"on_each_member's_sign": {"agree": 2, "disagree": 0}, "on_each_pair's_order": {"agree": 1, "disagree": 0}, "mean_difference": 0.175, "mean_absolute_difference_as_percent_of_the_mean_size": 184.2, "mean_absolute_difference_in_changes_between_members_as_percent_of_their_mean_size": 55.6}, "rev-vdW-DF2 against r²SCAN+rVV10": {"on_each_member's_sign": {"agree": 1, "disagree": 0, "too_close_to_tell": 1}, "on_each_pair's_order": {"agree": 1, "disagree": 0}, "mean_difference": -0.05, "mean_absolute_difference_as_percent_of_the_mean_size": 52.6, "mean_absolute_difference_in_changes_between_members_as_percent_of_their_mean_size": 22.2}, "RPBE against r²SCAN+rVV10": {"on_each_member's_sign": {"agree": 2, "disagree": 0}, "on_each_pair's_order": {"agree": 1, "disagree": 0}, "mean_difference": 0.15, "mean_absolute_difference_as_percent_of_the_mean_size": 157.9, "mean_absolute_difference_in_changes_between_members_as_percent_of_their_mean_size": 44.4}, "ωB97M-V on a cluster against r²SCAN+rVV10": {"on_each_member's_sign": {"agree": 2, "disagree": 0}, "on_each_pair's_order": {"agree": 1, "disagree": 0}, "mean_difference": 0.23, "mean_absolute_difference_as_percent_of_the_mean_size": 242.1, "mean_absolute_difference_in_changes_between_members_as_percent_of_their_mean_size": 111.1}}}, {"quantity": "the saddle's energy from the gas, in eV", "methods_and_checks": [{"for": ["0, (*Si)(*SiF)₂SiF, bond to *Si (a back bond)", "1, (*Si)(*SiF)SiF₂, bond to *Si (a back bond)", "2, (*Si)SiF₃, bond to *Si (a back bond)"], "about": "Plane-wave PAW DFT on slabs in VASP 6.6.1, with no zero-point terms. A learned potential proposed the structures, r²SCAN+rVV10 converged them, and any other method is a single point on those. Where 17 saddles from the same search were set against experiments, mostly for small molecules on silicon and metals, r²SCAN+rVV10's energy from the gas was off by 0.38 eV on average (70% of their mean size), and too low in 16. Against seven measured activation energies of eliminations from silanes, halodisilanes and germanes in the gas, r²SCAN+rVV10 with zero-point terms was off by 0.18 eV on average (8%), and missed our mark on the changes between like reactions (0.28 eV off, or about 100% of their mean size). On those molecules ωB97M-V (7%) and CCSD(T) (5%) met our marks. The highest step of one atom's removal didn't predict the measured activation energies of eight whole etches of Si and SiO₂, and missed our mark. Three of those, all by halogens or their atoms, had a stage for which no path to a stable product was found, and the other five were off by 0.8 eV on average (about 80%). These checks, and any counts of repeated searches, are from calculations in our DFT code, another code. The quickest 26 of 28 steps that were searched afresh in both codes had the same sort of outcome, though in one a search found only a part of the path. Their r²SCAN+rVV10 barriers and other energies differed by a mean 0.018 eV (under 2%), and by at most 0.05 eV but for two reaction energies (0.13 and 0.28 eV), whose searches probably found different products. The other 2 weren't compared. RPBE has no dispersion term, so can put a state that dispersion binds, as it does a large adsorbed molecule, far too high. The methods' agreement is therefore also counted without it."}, {"for": ["0, (*Si)(*SiF)₂SiF, bond to *SiF (a chain bond)", "1, (*Si)(*SiF)SiF₂, bond to *SiF (a chain bond)"], "about": "Plane-wave PAW DFT on slabs in VASP 6.6.1, with no zero-point terms. A learned potential proposed the structures, r²SCAN+rVV10 converged them, and any other method is a single point on those. Where 17 saddles from the same search were set against experiments, mostly for small molecules on silicon and metals, r²SCAN+rVV10's energy from the gas was off by 0.38 eV on average (70% of their mean size), and too low in 16. Against seven measured activation energies of eliminations from silanes, halodisilanes and germanes in the gas, r²SCAN+rVV10 with zero-point terms was off by 0.18 eV on average (8%), and missed our mark on the changes between like reactions (0.28 eV off, or about 100% of their mean size). On those molecules ωB97M-V (7%) and CCSD(T) (5%) met our marks. The highest step of one atom's removal didn't predict the measured activation energies of eight whole etches of Si and SiO₂, and missed our mark. Three of those, all by halogens or their atoms, had a stage for which no path to a stable product was found, and the other five were off by 0.8 eV on average (about 80%). These checks, and any counts of repeated searches, are from calculations in our DFT code, another code. The quickest 26 of 28 steps that were searched afresh in both codes had the same sort of outcome, though in one a search found only a part of the path. Their r²SCAN+rVV10 barriers and other energies differed by a mean 0.018 eV (under 2%), and by at most 0.05 eV but for two reaction energies (0.13 and 0.28 eV), whose searches probably found different products. The other 2 weren't compared. RPBE has no dispersion term, so can put a state that dispersion binds, as it does a large adsorbed molecule, far too high. The methods' agreement is therefore also counted without it. A value “on a cluster” is a hybrid's on the slab, corrected to the named method on a cluster that is cut from it, and so isn't independent of that hybrid's."}], "members": [{"member": "0, (*Si)(*SiF)₂SiF, bond to *Si (a back bond)", "note": "No path was found. A search for the etchant's first reaction there has a record of its own. In the surface after the step F86 lies 2.1 Å under Si49, where it may not get directly from the gas."}, {"member": "0, (*Si)(*SiF)₂SiF, bond to *SiF (a chain bond)", "note": "Its own record lists a doubt. A search for the etchant's first reaction there has a record of its own. Its path was found by leading the etchant in along one line, and a free one may react elsewhere first. Its molecule's second half binds only later, and may well land elsewhere.", "r²SCAN+rVV10": -0.02, "CCSD(T) on a cluster": 0.32, "HSE06-D3(BJ)": 0.3, "rev-vdW-DF2": -0.03, "RPBE": 0.31, "ωB97M-V on a cluster": 0.33}, {"member": "1, (*Si)(*SiF)SiF₂, bond to *Si (a back bond)", "note": "No path was found. A search for the etchant's first reaction there has a record of its own. Earlier steps pressed their atoms into a tight place, and the value includes the relief of any strain there."}, {"member": "1, (*Si)(*SiF)SiF₂, bond to *SiF (a chain bond)", "note": "Its own record lists a doubt. A search for the etchant's first reaction there has a record of its own. Earlier steps pressed their atoms into a tight place, and the value includes the relief of any strain there. In its product one of the etchant's halogens bridges two atoms. Its path was found by leading the etchant in along one line, and a free one may react elsewhere first. Its molecule's second half binds only later, and may well land elsewhere.", "r²SCAN+rVV10": -0.12, "HSE06-D3(BJ)": 0.14, "rev-vdW-DF2": -0.11, "RPBE": 0.18, "ωB97M-V on a cluster": 0.12}, {"member": "2, (*Si)SiF₃, bond to *Si (a back bond)", "note": "No path was found. Earlier steps left its group in a pit, and the value includes the relief of any strain there."}], "agreement": {"margin": 0.03, "all methods but CCSD(T) on a cluster and RPBE and ωB97M-V on a cluster": {"on_each_member's_sign": {"agree": 0, "disagree": 1, "too_close_to_tell": 1}, "on_each_pair's_order": {"agree": 1, "disagree": 0}}, "all methods": {"on_each_member's_sign": {"agree": 0, "disagree": 1, "too_close_to_tell": 1}, "on_each_pair's_order": {"agree": 1, "disagree": 0}}, "HSE06-D3(BJ) against r²SCAN+rVV10": {"on_each_member's_sign": {"agree": 0, "disagree": 1, "too_close_to_tell": 1}, "on_each_pair's_order": {"agree": 1, "disagree": 0}, "mean_difference": 0.29, "mean_absolute_difference_as_percent_of_the_mean_size": 414.3, "mean_absolute_difference_in_changes_between_members_as_percent_of_their_mean_size": 60.0}, "rev-vdW-DF2 against r²SCAN+rVV10": {"on_each_member's_sign": {"agree": 1, "disagree": 0, "too_close_to_tell": 1}, "on_each_pair's_order": {"agree": 1, "disagree": 0}, "mean_difference": 0.0, "mean_absolute_difference_as_percent_of_the_mean_size": 14.3, "mean_absolute_difference_in_changes_between_members_as_percent_of_their_mean_size": 20.0}, "RPBE against r²SCAN+rVV10": {"on_each_member's_sign": {"agree": 0, "disagree": 1, "too_close_to_tell": 1}, "on_each_pair's_order": {"agree": 1, "disagree": 0}, "mean_difference": 0.315, "mean_absolute_difference_as_percent_of_the_mean_size": 450.0, "mean_absolute_difference_in_changes_between_members_as_percent_of_their_mean_size": 30.0}, "ωB97M-V on a cluster against r²SCAN+rVV10": {"on_each_member's_sign": {"agree": 0, "disagree": 1, "too_close_to_tell": 1}, "on_each_pair's_order": {"agree": 1, "disagree": 0}, "mean_difference": 0.295, "mean_absolute_difference_as_percent_of_the_mean_size": 421.4, "mean_absolute_difference_in_changes_between_members_as_percent_of_their_mean_size": 110.0}}}, {"quantity": "the reaction energy, in eV", "methods_and_checks": [{"for": ["0, (*Si)(*SiF)₂SiF, bond to *Si (a back bond)", "1, (*Si)(*SiF)SiF₂, bond to *Si (a back bond)", "2, (*Si)SiF₃, bond to *Si (a back bond)"], "about": "Plane-wave PAW DFT on slabs in VASP 6.6.1, with no zero-point terms. A learned potential proposed the structures, r²SCAN+rVV10 converged them, and any other method is a single point on those. Where 17 saddles from the same search were set against experiments, mostly for small molecules on silicon and metals, r²SCAN+rVV10's energy from the gas was off by 0.38 eV on average (70% of their mean size), and too low in 16. Against seven measured activation energies of eliminations from silanes, halodisilanes and germanes in the gas, r²SCAN+rVV10 with zero-point terms was off by 0.18 eV on average (8%), and missed our mark on the changes between like reactions (0.28 eV off, or about 100% of their mean size). On those molecules ωB97M-V (7%) and CCSD(T) (5%) met our marks. The highest step of one atom's removal didn't predict the measured activation energies of eight whole etches of Si and SiO₂, and missed our mark. Three of those, all by halogens or their atoms, had a stage for which no path to a stable product was found, and the other five were off by 0.8 eV on average (about 80%). These checks, and any counts of repeated searches, are from calculations in our DFT code, another code. The quickest 26 of 28 steps that were searched afresh in both codes had the same sort of outcome, though in one a search found only a part of the path. Their r²SCAN+rVV10 barriers and other energies differed by a mean 0.018 eV (under 2%), and by at most 0.05 eV but for two reaction energies (0.13 and 0.28 eV), whose searches probably found different products. The other 2 weren't compared. RPBE has no dispersion term, so can put a state that dispersion binds, as it does a large adsorbed molecule, far too high. The methods' agreement is therefore also counted without it."}, {"for": ["0, (*Si)(*SiF)₂SiF, bond to *SiF (a chain bond)", "1, (*Si)(*SiF)SiF₂, bond to *SiF (a chain bond)"], "about": "Plane-wave PAW DFT on slabs in VASP 6.6.1, with no zero-point terms. A learned potential proposed the structures, r²SCAN+rVV10 converged them, and any other method is a single point on those. Where 17 saddles from the same search were set against experiments, mostly for small molecules on silicon and metals, r²SCAN+rVV10's energy from the gas was off by 0.38 eV on average (70% of their mean size), and too low in 16. Against seven measured activation energies of eliminations from silanes, halodisilanes and germanes in the gas, r²SCAN+rVV10 with zero-point terms was off by 0.18 eV on average (8%), and missed our mark on the changes between like reactions (0.28 eV off, or about 100% of their mean size). On those molecules ωB97M-V (7%) and CCSD(T) (5%) met our marks. The highest step of one atom's removal didn't predict the measured activation energies of eight whole etches of Si and SiO₂, and missed our mark. Three of those, all by halogens or their atoms, had a stage for which no path to a stable product was found, and the other five were off by 0.8 eV on average (about 80%). These checks, and any counts of repeated searches, are from calculations in our DFT code, another code. The quickest 26 of 28 steps that were searched afresh in both codes had the same sort of outcome, though in one a search found only a part of the path. Their r²SCAN+rVV10 barriers and other energies differed by a mean 0.018 eV (under 2%), and by at most 0.05 eV but for two reaction energies (0.13 and 0.28 eV), whose searches probably found different products. The other 2 weren't compared. RPBE has no dispersion term, so can put a state that dispersion binds, as it does a large adsorbed molecule, far too high. The methods' agreement is therefore also counted without it. A value “on a cluster” is a hybrid's on the slab, corrected to the named method on a cluster that is cut from it, and so isn't independent of that hybrid's."}], "members": [{"member": "0, (*Si)(*SiF)₂SiF, bond to *Si (a back bond)", "note": "Its own record lists a doubt. A search for the etchant's first reaction there has a record of its own. In the surface after the step F86 lies 2.1 Å under Si49, where it may not get directly from the gas.", "r²SCAN+rVV10": -7.43, "HSE06-D3(BJ)": -7.04, "rev-vdW-DF2": -7.0, "RPBE": -6.44}, {"member": "0, (*Si)(*SiF)₂SiF, bond to *SiF (a chain bond)", "note": "Its own record lists a doubt. A search for the etchant's first reaction there has a record of its own.", "r²SCAN+rVV10": -7.06, "CCSD(T) on a cluster": -6.98, "HSE06-D3(BJ)": -6.66, "rev-vdW-DF2": -6.48, "RPBE": -5.55, "ωB97M-V on a cluster": -7.06}, {"member": "1, (*Si)(*SiF)SiF₂, bond to *Si (a back bond)", "note": "Its own record lists a doubt. A search for the etchant's first reaction there has a record of its own. Earlier steps pressed their atoms into a tight place, and the value includes the relief of any strain there.", "r²SCAN+rVV10": -8.51, "HSE06-D3(BJ)": -8.25, "rev-vdW-DF2": -8.08, "RPBE": -7.98}, {"member": "1, (*Si)(*SiF)SiF₂, bond to *SiF (a chain bond)", "note": "Its own record lists a doubt. A search for the etchant's first reaction there has a record of its own. Earlier steps pressed their atoms into a tight place, and the value includes the relief of any strain there. It's to the lowest product found. The path's own is -7.20 eV in r²SCAN+rVV10.", "r²SCAN+rVV10": -7.94, "HSE06-D3(BJ)": -7.61, "rev-vdW-DF2": -7.35, "RPBE": -6.42}, {"member": "2, (*Si)SiF₃, bond to *Si (a back bond)", "note": "Its own record lists a doubt. Earlier steps left its group in a pit, and the value includes the relief of any strain there.", "r²SCAN+rVV10": -8.96, "HSE06-D3(BJ)": -8.85, "rev-vdW-DF2": -8.66, "RPBE": -9.61}], "agreement": {"margin": 0.03, "all methods but RPBE and CCSD(T) on a cluster and ωB97M-V on a cluster": {"on_each_member's_sign": {"agree": 5, "disagree": 0}, "on_each_pair's_order": {"agree": 10, "disagree": 0}}, "all methods": {"on_each_member's_sign": {"agree": 5, "disagree": 0}, "on_each_pair's_order": {"agree": 9, "disagree": 0, "too_close_to_tell": 1}}, "HSE06-D3(BJ) against r²SCAN+rVV10": {"on_each_member's_sign": {"agree": 5, "disagree": 0}, "on_each_pair's_order": {"agree": 10, "disagree": 0}, "mean_difference": 0.298, "mean_absolute_difference_as_percent_of_the_mean_size": 3.7, "mean_absolute_difference_in_changes_between_members_as_percent_of_their_mean_size": 14.5}, "rev-vdW-DF2 against r²SCAN+rVV10": {"on_each_member's_sign": {"agree": 5, "disagree": 0}, "on_each_pair's_order": {"agree": 10, "disagree": 0}, "mean_difference": 0.466, "mean_absolute_difference_as_percent_of_the_mean_size": 5.8, "mean_absolute_difference_in_changes_between_members_as_percent_of_their_mean_size": 15.0}, "RPBE against r²SCAN+rVV10": {"on_each_member's_sign": {"agree": 5, "disagree": 0}, "on_each_pair's_order": {"agree": 9, "disagree": 0, "too_close_to_tell": 1}, "mean_difference": 0.78, "mean_absolute_difference_as_percent_of_the_mean_size": 13.0, "mean_absolute_difference_in_changes_between_members_as_percent_of_their_mean_size": 109.0}}}, {"quantity": "the adsorption energy, in eV", "methods_and_checks": ["Plane-wave PAW DFT on slabs in VASP 6.6.1, with no zero-point terms. A learned potential proposed the structures, r²SCAN+rVV10 converged them, and any other method is a single point on those. Where 17 saddles from the same search were set against experiments, mostly for small molecules on silicon and metals, r²SCAN+rVV10's energy from the gas was off by 0.38 eV on average (70% of their mean size), and too low in 16. Against seven measured activation energies of eliminations from silanes, halodisilanes and germanes in the gas, r²SCAN+rVV10 with zero-point terms was off by 0.18 eV on average (8%), and missed our mark on the changes between like reactions (0.28 eV off, or about 100% of their mean size). On those molecules ωB97M-V (7%) and CCSD(T) (5%) met our marks. The highest step of one atom's removal didn't predict the measured activation energies of eight whole etches of Si and SiO₂, and missed our mark. Three of those, all by halogens or their atoms, had a stage for which no path to a stable product was found, and the other five were off by 0.8 eV on average (about 80%). These checks, and any counts of repeated searches, are from calculations in our DFT code, another code. The quickest 26 of 28 steps that were searched afresh in both codes had the same sort of outcome, though in one a search found only a part of the path. Their r²SCAN+rVV10 barriers and other energies differed by a mean 0.018 eV (under 2%), and by at most 0.05 eV but for two reaction energies (0.13 and 0.28 eV), whose searches probably found different products. The other 2 weren't compared. RPBE has no dispersion term, so can put a state that dispersion binds, as it does a large adsorbed molecule, far too high. The methods' agreement is therefore also counted without it. A value “on a cluster” is a hybrid's on the slab, corrected to the named method on a cluster that is cut from it, and so isn't independent of that hybrid's."], "members": [{"member": "0, (*Si)(*SiF)₂SiF, bond to *SiF (a chain bond)", "note": "Its own record lists a doubt. A search for the etchant's first reaction there has a record of its own.", "r²SCAN+rVV10": -0.15, "CCSD(T) on a cluster": -0.08, "HSE06-D3(BJ)": -0.05, "rev-vdW-DF2": -0.1, "RPBE": 0.1, "ωB97M-V on a cluster": -0.08}, {"member": "1, (*Si)(*SiF)SiF₂, bond to *SiF (a chain bond)", "note": "Its own record lists a doubt. A search for the etchant's first reaction there has a record of its own. Earlier steps pressed their atoms into a tight place, and the value includes the relief of any strain there. In its product one of the etchant's halogens bridges two atoms.", "r²SCAN+rVV10": -0.17, "HSE06-D3(BJ)": -0.06, "rev-vdW-DF2": -0.12, "RPBE": 0.09, "ωB97M-V on a cluster": -0.11}], "agreement": {"margin": 0.03, "all methods but CCSD(T) on a cluster and RPBE and ωB97M-V on a cluster": {"on_each_member's_sign": {"agree": 2, "disagree": 0}, "on_each_pair's_order": {"agree": 0, "disagree": 0, "too_close_to_tell": 1}}, "all methods": {"on_each_member's_sign": {"agree": 0, "disagree": 2}, "on_each_pair's_order": {"agree": 0, "disagree": 0, "too_close_to_tell": 1}}, "HSE06-D3(BJ) against r²SCAN+rVV10": {"on_each_member's_sign": {"agree": 2, "disagree": 0}, "on_each_pair's_order": {"agree": 0, "disagree": 0, "too_close_to_tell": 1}, "mean_difference": 0.105, "mean_absolute_difference_as_percent_of_the_mean_size": 65.6, "mean_absolute_difference_in_changes_between_members_as_percent_of_their_mean_size": null}, "rev-vdW-DF2 against r²SCAN+rVV10": {"on_each_member's_sign": {"agree": 2, "disagree": 0}, "on_each_pair's_order": {"agree": 0, "disagree": 0, "too_close_to_tell": 1}, "mean_difference": 0.05, "mean_absolute_difference_as_percent_of_the_mean_size": 31.2, "mean_absolute_difference_in_changes_between_members_as_percent_of_their_mean_size": null}, "RPBE against r²SCAN+rVV10": {"on_each_member's_sign": {"agree": 0, "disagree": 2}, "on_each_pair's_order": {"agree": 0, "disagree": 0, "too_close_to_tell": 1}, "mean_difference": 0.255, "mean_absolute_difference_as_percent_of_the_mean_size": 159.4, "mean_absolute_difference_in_changes_between_members_as_percent_of_their_mean_size": null}, "ωB97M-V on a cluster against r²SCAN+rVV10": {"on_each_member's_sign": {"agree": 2, "disagree": 0}, "on_each_pair's_order": {"agree": 0, "disagree": 0, "too_close_to_tell": 1}, "mean_difference": 0.065, "mean_absolute_difference_as_percent_of_the_mean_size": 40.6, "mean_absolute_difference_in_changes_between_members_as_percent_of_their_mean_size": null}}}]}